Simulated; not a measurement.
{"property": "migration barrier of a dopant or an impurity", "host": "GaP", "host_structure": "zinc-blende", "guest": "In", "defect": "interstitial In", "charge": 1, "unpaired_electrons": 0, "choice_of_charge": "A rough first look in r²SCAN tried the charges +3 and +1, and set aside +3, for which it had no lowest form that held its carriers. This one was taken as the only one left. It needn't be the stable one at a given Fermi level.", "definition": "The highest point of the lowest path that was found on which the guest can travel without end in at least one direction, counted from the defect's lowest form (a form is a relaxed local minimum), at a fixed charge and spin. As for diffusion in equilibrium, the path needn't pass through that form, though a guest that starts there has to get out of it first. The guest may take a host atom's site while that atom stays beside it (within 3.3 Å for the lowest form, unless the path has a lower one, and about 4.7 Å on the way, or 0.3 Å more in the larger cell). It leaves out the energy to form the defect, and any trapping at others.", "method": "Plane-wave PAW DFT in our DFT code, on the host's r²SCAN lattice, with the supercell fixed and all atoms free. Forms were relaxed from many starts and joined by climbing-image elastic bands, in r²SCAN at 420 eV, in 64 sites with 2×2×2 k-points. The search then went on from its low forms and hops in 216 sites with one mean-value k-point. In all it took 106 relaxations and 73 bands in r²SCAN. r²SCAN's barrier is from single points on the deciding structures, at 520 eV with 2×2×2 k-points. HSE06's adds to each of those the change from r²SCAN to HSE06 in the 64-site cell, where both relaxed the forms and the bands. HSE06 had no search of its own. The barrier has no spin polarisation. Single points at 420 eV, with the searches' k-points, then tested the lowest form and the highest saddle against r²SCAN's triplet and, if that lay under 2.5 eV above, against a start with opposite spins. Warnings about magnetism can come from those. A charged cell has a uniform background, and no correction, which would nearly cancel in a barrier. There is no zero-point, thermal, spin–orbit or added dispersion term.", "known_errors": "Against measured barriers of interstitials, r²SCAN missed 13 in covalent semiconductors, mostly silicon, by 0.11 eV on average (at worst 0.75 too low); 5 of H, Li and He in TiO₂, SnO₂ and In₂O₃ by 0.42 eV on average (at worst 1.15 too low); and 10 loosely measured ones, most in nitrides, by 0.43 eV on average (at worst 1.15 too low). HSE06 did about as well. None was of a halogen or in HfO₂, ZrO₂ or Al₂O₃, and a measured barrier can include trapping or be along a harder direction. The search can miss a lower form or path. A second one, with other random starts and twice the effort, moved 3 of 97 barriers by over 0.1 eV. VASP, on the same structures, came within 0.02 eV of 18 r²SCAN barriers of closed-shell defects in hosts with a gap, on average, and 0.11 at worst.", "migration_barrier_eV": {"r2SCAN": 1.2, "HSE06": 1.2}, "r2SCAN_barrier_is_for_travel": "in all three dimensions", "directions": {"about": "These are r²SCAN's as relaxed, and those by extent count from form A. Directions and planes are in the conventional cell, and stand for their equivalents, which together may span more dimensions than one path does. All but the lowest had a lighter search, and so are upper bounds.", "r2SCAN_barriers_by_extent_of_travel_eV": {"in all three dimensions": 1.18}, "if_it_never_rests_on_a_host_site": {"r2SCAN_barrier_eV": 0.28, "from_a_form_whose_r2SCAN_energy_is_eV": 0.92, "which_is": "In between the sites. Nearest to the guest are 4 Ga at 2.65 Å and 6 P at 2.79 to 2.80 Å."}}, "path": {"about": "Structures and energies here are r²SCAN's as relaxed, before the final single points, and energies count from form A. A letter stands for all of a form's copies by symmetry, and a hop may be taken either way. Up to five of the lowest forms are listed, with those on the path. Other atoms than those named may lie well off their sites.", "forms": {"A": {"r2SCAN_energy_eV": 0.0, "is": "In on a site of Ga, with a displaced Ga atom 2.9 Å from it. Nearest to the guest are 4 P at 2.47 to 2.61 Å and 1 Ga at 2.91 Å."}, "B": {"r2SCAN_energy_eV": 0.02, "is": "In on a site of Ga, with a displaced Ga atom 2.7 Å from it. Nearest to the guest are 4 P at 2.44 to 2.60 Å and 1 Ga at 2.68 Å."}, "C": {"r2SCAN_energy_eV": 0.76, "is": "In on a site of Ga, with a displaced Ga atom 3.0 Å from it. Nearest to the guest are 4 P at 2.48 to 2.60 Å and 1 Ga at 3.04 Å."}, "D": {"r2SCAN_energy_eV": 0.92, "is": "In between the sites. Nearest to the guest are 4 Ga at 2.65 Å and 6 P at 2.79 to 2.80 Å."}, "E": {"r2SCAN_energy_eV": 1.05, "is": "In 0.8 Å from a site of P, with a displaced P atom 2.3 Å from it. Nearest to the guest are 1 P at 2.34 Å and 1 Ga at 2.43 Å."}}, "hops": [{"hop": 1, "between": ["B", "A"], "largest_moves": "Ga by 2.4 Å", "r2SCAN_energies_along_it_eV": [0.02, 0.13, 0.66, 1.18, 0.59, 0.14, 0.0]}, {"hop": 2, "between": ["D", "B"], "largest_moves": "Ga by 2.3 Å and In by 2.3 Å", "r2SCAN_energies_along_it_eV": [0.92, 1.05, 1.18, 1.16, 0.98, 0.64, 0.2, 0.02], "is_the_highest": true}], "a_sequence_of_hops_that_repeats": [1, 2, 2, 1], "at_the_highest_saddle": "Nearest to the guest are 1 P at 2.55 Å, 4 Ga at 2.62 to 2.77 Å and 4 P at 2.86 to 2.87 Å.", "in_HSE06": "Its value is from another path than this one, which comes close in r²SCAN."}, "r2SCAN_as_relaxed_by_sites_in_the_supercell_eV": {"64": 1.26, "216": 1.18, "64, for the larger cell's form and saddle": 1.26}, "structures": {"about": "The cells are the host's r²SCAN ones. The atoms are those within 4.5 Å of the guest, in Å from it, as r²SCAN relaxed them. The saddle needn't lie beside the lowest form.", "space_group": "F-43m (216)", "conventional_cell_ang": [[5.451, 0.0, 0.0], [0.0, 5.451, 0.0], [0.0, 0.0, 5.451]], "supercell_ang": [[0.0, -16.353, 0.0], [-16.353, 0.0, 0.0], [0.0, 0.0, -16.353]], "lowest_form": ["In 0.00 0.00 0.00", "P 1.48 1.31 -1.48", "P -1.48 1.31 1.48", "P 1.47 -1.57 1.47", "P -1.47 -1.57 -1.47", "Ga 0.00 -2.91 0.00", "Ga -2.77 2.60 0.00", "Ga 0.00 2.60 2.77", "Ga 2.77 2.60 0.00", "Ga 0.00 2.60 -2.77", "Ga 2.76 -0.17 -2.77", "Ga -2.77 -0.17 2.76", "Ga 2.81 -0.12 2.80", "Ga -2.81 -0.13 -2.81", "Ga -0.01 -2.93 2.86", "Ga 0.00 -2.93 -2.87", "Ga -2.86 -2.93 0.00", "Ga 2.87 -2.93 0.00", "P 1.36 3.91 1.36", "P -1.36 3.91 -1.37", "P 1.36 1.20 4.11", "P 4.11 1.20 1.36", "P -1.36 1.20 -4.11", "P -4.11 1.20 -1.36"], "highest_saddle": ["In 0.00 0.00 0.00", "P 2.52 0.24 -0.24", "Ga 0.60 -1.80 1.80", "Ga 1.14 1.68 -1.68", "Ga -1.91 1.49 1.34", "Ga -1.91 -1.35 -1.49", "P -0.41 2.83 -0.09", "P -0.41 0.09 -2.83", "P -0.54 0.05 2.82", "P -0.54 -2.82 -0.05", "P -3.22 0.07 -0.07", "Ga 3.72 1.50 1.29", "Ga 3.72 -1.29 -1.50", "Ga 0.94 1.43 4.06", "Ga 0.94 -4.06 -1.43", "P 2.28 2.79 2.65", "P 2.28 -2.65 -2.79", "Ga 0.94 4.18 1.30", "Ga 0.94 -1.30 -4.18"]}, "warnings_in_any_run_including_those_set_aside": {"cutoff_below_recommended": "The cutoff of 420 eV is below the recommended 500 eV.", "neb_end_point": "The last end point has a residual force of 0.0554 eV/Å, so the barrier from this end point is underestimated.", "barrier_in_doubt": "The path is highest at an end point, so it has no barrier, to the accuracy of force_tolerance.", "lost_moment": "An atom or the cell lost its initial magnetic moment."}, "run_times": ["a first look at one charge, with several r²SCAN relaxations side by side, in our DFT code (65 atoms): 347 s on 16 vCPUs (AMD EPYC).", "a stretch of the search, which is many r²SCAN relaxations and elastic bands, in our DFT code, 5 runs (65 to 217 atoms): 1,206 to 6,493 s each on 16 vCPUs (AMD EPYC).", "r²SCAN single point, in our DFT code, 2 runs (65 atoms): 46 to 48 s each on 16 vCPUs (AMD EPYC).", "r²SCAN single point, at the higher cutoff and on the finer mesh, in our DFT code, 4 runs (217 atoms): 313 to 334 s each on 16 vCPUs (AMD EPYC).", "relaxations in r²SCAN and then in HSE06, in our DFT code, 2 runs (65 atoms): 185 to 190 s each on 16 vCPUs (AMD EPYC).", "elastic bands in r²SCAN and then in HSE06, with their ends' relaxations, in our DFT code, 2 runs (65 atoms): 941 to 1,014 s each on 16 vCPUs (AMD EPYC).", "HSE06 single point, in our DFT code (65 atoms): 144 s on 16 vCPUs (AMD EPYC).", "r²SCAN single points that test a closed shell against spin-polarised states, in our DFT code (217 atoms): 711 s on 16 vCPUs (AMD EPYC).", "r²SCAN and HSE06 single points that test a closed shell against spin-polarised states, in our DFT code, 2 runs (65 atoms): 862 to 981 s each on 16 vCPUs (AMD EPYC)."]}